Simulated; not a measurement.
{"formula": "BiCu3S3", "space_group": "P2_12_12_1", "property": "self-trapping of a carrier as a small polaron", "of": {"carrier": "electron"}, "method": {"name": "r²SCAN supercell at one k-point, searched from several distortions in PBEsol, with the carrier's self-interaction avoided by taking its energy from an orbital of the distorted, neutral cell and its forces from a run with a twentieth of it", "program": "VASP 6.6.1, with our DFT code for the permittivities", "known_error": "In 34 cases in oxides and halides, of which only three were free holes, it agreed with measurement on whether a carrier traps itself."}, "notes": ["A starting distortion around a single atom was calculated for Bi and Cu, and for no other element.", "Only a few of the crystal's bonds and sites were distorted, so a trap elsewhere isn't ruled out.", "The values leave out spin–orbit coupling.", "The remaining notes are on the crystal's structure and ground state.", "r²SCAN puts Cu's and Ag's filled d levels too high, so such a compound's gap is typically 0.6 to 1.1 eV too narrow, and can close.", "With spin–orbit coupling a gap in r²SCAN is usually too narrow, so it needn't be nearer the real one than the gap without."], "caution": "The crystal's structure or ground state is in some doubt; see the notes after the results.", "structure": {"cell": {"a": 6.659, "b": 7.73, "c": 10.46}, "sites": [["Bi", "4a", 0.1232, 0.1961, 0.263], ["Cu", "4a", 0.0256, 0.5599, 0.5417], ["Cu", "4a", 0.0645, 0.1734, 0.5962], ["Cu", "4a", 0.1282, 0.3637, 0.9145], ["S", "4a", 0.0932, 0.8088, 0.4271], ["S", "4a", 0.1019, 0.8271, 0.0585], ["S", "4a", 0.118, 0.5514, 0.7491]], "relaxed_in": "r²SCAN", "starting_structure": "a measured one from the Crystallography Open Database"}, "values": {"trapping_energy_eV": 0.0}, "ground_state": {"method": "r²SCAN", "program": "our DFT code", "energy_above_hull_meV_per_atom": 12, "magnetic_order": "none"}, "notes_on_the_results": {"notes": ["The supercell has 56 atoms, and its images lie 10.2 Å apart. In that cell, at one mean-value k-point, away from Γ, VASP relaxed five starting distortions with PBEsol, in which none bound the electron, and then the likeliest of them with r²SCAN. In r²SCAN, at that k-point, the undistorted cell's lowest empty orbital is 52% on Bi, 26% on Cu and 22% on S, counting only what lies within spheres about the atoms, which would miss much of it if it is s-like.", "No self-trapped electron was found. From the likeliest starting structure it spread too far to count as localised in both functionals, even when the forces that it exerts on the atoms were artificially increased. So the trapping energy is given as 0. A large polaron, wider than the cell, isn't ruled out.", "The remaining notes are on the crystal's structure and ground state.", "The ground state's band edges weren't searched for again with spin–orbit coupling, so its gap with that may be too wide."]}, "run_times": {"this_property": ["Our DFT code, r²SCAN single point (28 atoms, 24 k-points): 42 s on 4 vCPUs (AMD EPYC).", "Our DFT code, r²SCAN DFPT Γ-point phonons, permittivity and Born charges with their ground state (28 atoms, 54 k-points, further k-points of its own for the field's response): 6.0 min on 16 vCPUs (AMD EPYC)."]}}